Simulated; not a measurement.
{"step": "WO2Cl* → WO2* + Cl*", "covered_by": "O*, 16 in the cell, or 12.9 a nm²", "face": "tetragonal WSi₂(112)", "about": "Part of a network of reactions for the thermal atomic layer deposition of WSi2 on itself. The slab was cut from the crystal at rev-vdW-DF2's lattice (a = 3.226, c = 7.858 Å), and is 8.4 Å thick, with its lowest 57% of atoms held and Si outermost. In rev-vdW-DF2 it had the lowest surface energy of 19 endings of 9 low-index faces that aren't polar, each in its smallest cell, at chemical potentials midway between those of the film's equilibria with its two neighbouring solids. In rev-vdW-DF2's tests of this slab with Cl, CO and an adatom, a finer k-mesh than the energies' moved an energy of adsorption by up to 0.005 eV (0.3%), a wider cell (where the site was the same) by 0.04 eV (2.4%), and more held layers by 0.09 eV (5.5%), where the percentages are of those energies' mean size. Its outer atoms shift off their symmetric places, in patterns that lie within 0.02 eV a cell of one another. The film is taken to be this form of the crystal, though it may grow in another, or be amorphous.", "method": "Plane-wave PAW DFT in our DFT code. rev-vdW-DF2 made the structures and vibrations, from starts that learned potentials proposed, and r²SCAN+rVV10, optB88-vdW and RPBE are single points on those structures. optB88-vdW is close kin to rev-vdW-DF2, so their agreement shows little. RPBE has no dispersion, so it binds large fragments too weakly, to the slab and to each other. A star marks what is adsorbed. Energies are electronic, with no zero-point energy unless they say so. PET-MAD ran with D3 dispersion. The slab is W24Si60, with its lowest 48 atoms held, in a cell of 1.24 nm² by 25 Å, with a dipole correction. Its k-mesh is 2×2 shifted for structures and 3×3 for energies, which are extrapolated from a Gaussian smearing of 0.2 eV. Each energy had a search for lower electronic states. rev-vdW-DF2's also tested for a magnet, and the other methods have spin only where it found one. In a bond or a structure the slab's atoms are marked (s) and the layer's (l), and z is from the slab's highest atom under the layer alone. Atoms count as bonded within 1.22 times the sum of their covalent radii plus 0.1 Å, and hollows of different stacking aren't told apart. Wavenumbers are with the slab held still, so by the reduced mass the stretch of a bond to one of its atoms is too low, by up to about half where that atom is much the lighter. The layer is held still too, so the stretch of a heavy atom's bond to one of its light atoms can be several times too low. The layer's copies are spectators, and whatever the equation names is added to them. Every structure has that same count, which stay whole on the slab but are arranged anew, and its energy is taken against the layer alone, as its own search arranged it, which needn't be the lowest way. What is added can squeeze the spectators into the rest of a small cell, which can cost more than on a wide face at this coverage. Only a metal atom that is added, bare or in a complex, may bond to spectators, and not if one of its ligands is their like. Any other bond to one counts as another species, and so as another step. Whether such a layer would form, or last at a process's temperature, isn't tested here. Each reactant and product is at its lowest found, in a cell of its own with the whole layer.", "the_layer_alone_in_rev-vdW-DF2": {"copies_by_their_bonds": {"O to 2 Si": 12, "O to 2 Si and 1 W": 3, "O to 1 Si and 1 W": 1}, "copies_under_a_slab_atom": 3, "it_rebuilds_the_face": "It moves atoms of the slab by up to about 1.7 Å."}, "search": "The learned potential PET-MAD began 18 scans and 40 guesses with the bonds half made, tried tops in 32 further arrangements of the spectators, and refined the lowest. DFT tried 3 of its lowest paths, and a lower one may exist. Moves between sites, of the spectators too, are taken to be faster than the step.", "known_errors": ["Against 15 barriers of small molecules on Ru, Rh, Ir and NiAl, derived from measurements (three are those of functionals that match molecular beams, one of them RPBE), the mean absolute error was 0.41 eV (46% of the mean size) in rev-vdW-DF2, 0.50 (55%) in r²SCAN+rVV10, 0.35 (39%) in optB88-vdW and 0.16 (18%) in RPBE. On average rev-vdW-DF2 put the 7 from the gas 0.56 eV (77%) too low, the 5 splittings on the surface 0.29 eV (31%) too low and the 3 recombinations 0.28 eV (22%) too high. In rev-vdW-DF2, 29 differences between them of over 0.2 eV (0.87 on average) were 58% off, and 86% had the right sign. So rev-vdW-DF2 missed our pass mark (0.2 eV and 25%, with differences under 50% off and 85% right in sign). RPBE met it. Trends between faces are barely tested. No measured case had a halogen, a precursor or a large ligand, or was on Mo or a silicide.", "In all 26 whole reactions that were checked against tabulated enthalpies (of metal halides, carbonyls and RuO₄), all four methods put the way from the gaseous precursor to the film too far uphill, by a mean 1.6 to 1.9 eV a molecule (47% to 57% of the mean size). Their spread doesn't show this error, and how it's shared among the steps is unknown.", "That check is of clean faces. Among spectators only two values were checked, water's binding among O on Ru and CO's barrier to burning among O on Rh (with 0.44 of a layer, against the measured 0.5), and the mean absolute error was 0.18 eV (20% of the mean size) in rev-vdW-DF2, 0.33 (37%) in r²SCAN+rVV10, 0.18 (21%) in optB88-vdW and 0.27 (30%) in RPBE. These are too few for a pass.", "A lower arrangement may exist. A fragment that is no step's reactant has seldom had such a start.", "Of 161 random states and tops on covered faces, a search twice as long from another seed found one lower by over 0.1 eV for 29 (18%), by 1.12 eV at most, and only a higher one for 25. It found one for 1 of the 2 that had none.", "In 14 random cases with no spin in the narrower cells, VASP's r²SCAN+rVV10 gave the saddles' heights over their two ends within 0.008 eV of this program's on average (1.0% of their mean size), and 0.04 eV at worst."], "outcome": "The top is a saddle that was converged on DFT's forces, with a negative curvature along its mode. DFT relaxations from its two sides gave the structures before and after it. Those could stop at 0.05 eV/Å, so either may be a shelf and no true minimum.", "top_above_the_reactants_eV": {"covered": {"rev-vdW-DF2": 0.35, "r²SCAN+rVV10": 0.31, "optB88-vdW": 0.3, "RPBE": 0.29, "range": "0.06 eV, 19% of their mean size (0.05 eV without RPBE)"}, "clean": {"rev-vdW-DF2": 0.35, "r²SCAN+rVV10": 0.41, "optB88-vdW": 0.27, "RPBE": 0.43}}, "top_above_the_products_eV": {"covered": {"rev-vdW-DF2": 0.23, "r²SCAN+rVV10": 0.32, "optB88-vdW": 0.04, "RPBE": 0.34, "range": "0.30 eV, 129% of their mean size (0.28 eV without RPBE)"}, "clean": {"rev-vdW-DF2": 0.44, "r²SCAN+rVV10": 0.51, "optB88-vdW": 0.35, "RPBE": 0.6}}, "reaction_energy_eV": {"covered": {"rev-vdW-DF2": 0.12, "r²SCAN+rVV10": -0.01, "optB88-vdW": 0.26, "RPBE": -0.05, "range": "0.31 eV, 282% of their mean size (0.27 eV without RPBE)", "signs": "differ, but only by RPBE's"}, "clean": {"rev-vdW-DF2": -0.09, "r²SCAN+rVV10": -0.09, "optB88-vdW": -0.08, "RPBE": -0.17}}, "rise_of_the_top_from_the_clean_face_eV": {"rev-vdW-DF2": 1.51, "r²SCAN+rVV10": 1.12, "optB88-vdW": 1.55, "RPBE": 1.92, "range": "0.80 eV, 52% of their mean size (0.43 eV without RPBE)", "signs": "agree"}, "rates": {"about": "By transition-state theory, at kT/h over the highest in free energy of the top and the two sides, with no tunnelling, diffusion or count of equivalent paths. Where two fragments meet, a constant is per site, and is to be multiplied by both coverages. The adsorbate's atoms vibrate harmonically on a rigid slab, with imaginary modes and those under 50 cm⁻¹ raised to that, which understates the entropy of what is loosely bound. They leave out the layer's own vibrations and the entropy of its arrangements.", "°C": [200, 300, 400], "forward": {"rev-vdW-DF2_zero_point_change_to_the_top_eV": -0.01, "rev-vdW-DF2_prefactor_over_the_top_at_300_°C_per_s": "1.3e+12", "log10_rate_constant_per_s": {"rev-vdW-DF2": [8.5, 9.2, 9.6], "r²SCAN+rVV10": [8.9, 9.5, 9.9], "optB88-vdW": [9.0, 9.6, 10.0], "RPBE": [9.1, 9.7, 10.0], "range": [0.6, 0.5, 0.4], "range_without_RPBE": [0.5, 0.4, 0.4]}}, "backward": {"rev-vdW-DF2_zero_point_change_to_the_top_eV": -0.02, "rev-vdW-DF2_prefactor_over_the_top_at_300_°C_per_s": "3.5e+12", "log10_rate_constant_per_s": {"rev-vdW-DF2": [10.4, 10.8, 11.0], "r²SCAN+rVV10": [9.3, 9.9, 10.3], "optB88-vdW": [12.3, 12.4, 12.4], "RPBE": [9.1, 9.7, 10.2], "range": [3.2, 2.7, 2.2], "range_without_RPBE": [3.0, 2.5, 2.1]}}}, "in_rev-vdW-DF2": {"apart": {"WO2Cl*": "W to 5 Si and 2 W; O to 1 Si; O to 1 Si and 1 W", "WO2*": "W to 5 Si and 2 W; O to 1 Si (×2)", "Cl*": "Cl to 1 Si"}, "along_the_path": {"before": {"eV_against_the_top_on_the_structures_mesh": -0.31, "parting_W1–Cl2_Å": 2.31, "bonded": "W to 5 Si and 2 W; O to 1 Si; O to 1 Si and 1 W"}, "top": {"eV_against_the_top_on_the_structures_mesh": 0.0, "parting_W1–Cl2_Å": 2.64, "bonded": "W to 5 Si and 1 W; Cl to 1 Si; O to 1 Si; O to 1 Si and 1 W"}, "after": {"eV_against_the_top_on_the_structures_mesh": -0.35, "parting_W1–Cl2_Å": 3.64, "bonded": "W to 5 Si and 1 W; Cl to 1 Si; O to 1 Si; O to 1 Si and 1 W"}}, "at_the_top": {"bonds_to_the_slab_Å": {"W1–Si(s)": [2.45, 2.54, 2.57, 2.66, 2.97], "W1–W(s)": [2.82], "Cl2–Si(s)": [2.19], "O3–Si(s)": [1.69], "O4–Si(s)": [1.68], "O4–W(s)": [2.27]}, "own_bonds_Å": {"W1–Cl2": 2.64, "W1–O3": 1.89, "W1–O4": 2.11}, "bader_charge_e": -2.2, "bader_charges_e": {"W1": 1.1, "Cl2": -0.62, "O3": -1.27, "O4": -1.42}, "work_function_eV": {"the_layer_alone": 5.9, "with_it": 5.83}, "wavenumbers_cm-1": "87 115 122 136 154 270 281 313 412 591 610 660", "to_the_nearest_spectators_Å": ["O3–O(l) 2.65", "O3–O(l) 2.65", "O4–O(l) 2.77"], "structure_Å": "W1 0.00 0.00 -0.04; Cl2 0.90 1.29 2.09; O3 0.43 -1.49 1.03; O4 -1.40 1.57 0.01; Si(s) -0.18 0.41 -2.57; W(s) 2.15 -0.39 -1.83; Si(s) 1.97 1.58 0.20; Si(s) -1.66 -1.24 -1.34; Si(s) 1.55 -2.16 -0.04; Si(s) -2.86 0.77 -0.22; W(s) -1.04 2.75 -1.90; O(l) 2.94 -2.34 0.82; O(l) 0.85 -3.65 -0.46; O(l) -3.91 0.98 1.03"}}, "doubts": ["Some of these results are doubtful; see the notes after them."], "notes_on_the_results": {"doubts": ["WO2Cl*, with the layer, moves an atom of the slab by about 1.96 Å, so it doesn't simply lie on the face as that was cut.", "WO2*, with the layer, moves an atom of the slab by about 1.91 Å, so it doesn't simply lie on the face as that was cut.", "WO2* on the clean face moves distant atoms of the slab by up to 0.41 Å, so its energy may include a change of the face itself.", "Cl*, with the layer, moves an atom of the slab by about 1.63 Å, so it doesn't simply lie on the face as that was cut.", "On a rigid slab the saddle has no imaginary mode, so its lowest one is left out of the rates.", "The top, with the layer, moves an atom of the slab by about 1.98 Å, so it doesn't simply lie on the face as that was cut.", "The clean face's top moves distant atoms of the slab by up to 0.52 Å, so its energy may include a change of the face itself."]}, "run_times": ["a search for a fragment's layers with the learned potential PET-MAD (113 atoms): 4,256 s on 16 vCPUs (AMD EPYC).", "anneals by molecular dynamics, and relaxations with a learned potential, and not DFT (100 atoms): 118 s on one shared H100.", "relaxations with a learned potential, and not DFT (100 atoms): 2 s on one shared H100.", "rev-vdW-DF2 relaxation of a slab in our DFT code, 3 runs (100 atoms): 83 to 137 s each on 16 vCPUs (AMD EPYC).", "rev-vdW-DF2 single point on a slab in our DFT code, with a search for lower electronic states, 3 runs (100 to 104 atoms): 46 to 679 s each on 16 vCPUs (AMD EPYC, Intel Xeon).", "a search for a fragment's poses with the learned potential PET-MAD (88 atoms): 747 s on 16 vCPUs (AMD EPYC).", "a search for a step's saddles with the learned potential PET-MAD, 2 runs (88 to 104 atoms): 1,084 to 2,540 s each on 16 vCPUs (AMD EPYC, Intel Xeon).", "a search for a fragment's poses among spectators with the learned potential PET-MAD (104 atoms): 1,494 s on 16 vCPUs (Intel Xeon).", "rev-vdW-DF2 search for a saddle and its ends in our DFT code, with the learned potential PET-MAD choosing the steps (104 atoms): 2,257 s on 16 vCPUs (Intel Xeon).", "r²SCAN+rVV10 single point on a slab in our DFT code, with a search for lower electronic states, 2 runs (100 to 104 atoms): 116 to 146 s each on 16 vCPUs (AMD EPYC).", "optB88-vdW single point on a slab in our DFT code, with a search for lower electronic states, 2 runs (100 to 104 atoms): 60 to 103 s each on 16 vCPUs (AMD EPYC, Intel Xeon).", "RPBE single point on a slab in our DFT code, with a search for lower electronic states, 2 runs (100 to 104 atoms): 41 to 53 s each on 16 vCPUs (AMD EPYC, Intel Xeon).", "rev-vdW-DF2 force constants of an adsorbate by finite differences in our DFT code (104 atoms): 294 s on 16 vCPUs (AMD EPYC)."]}